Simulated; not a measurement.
{"formula": "C13H12N4O2", "space_group": "P-1", "property": "Bader charges", "method": {"name": "r²SCAN+rVV10, with Bader's analysis of the density", "program": "our DFT code", "known_error": "In our tests on over 100 crystals, our DFT code's and VASP's mean charges of an element differed by 0.01 e in the median, and by about 0.3 e at most, in perchlorates, where our DFT code's match a calculation with all the electrons."}, "notes": ["Sites are numbered by element in the order of the structure's list, and are given only where an element's atoms differ by 0.05 e or more.", "A Bader charge is not an oxidation state: in a salt it's usually smaller, and in an alloy it also counts how the atoms share the space.", "Our own script averages the atoms' charges, and gives any maximum of the density on a bond between two like atoms of a non-metal or metalloid to those atoms.", "The remaining notes are on the crystal's structure and ground state.", "In a crystal of molecules, the gap in r²SCAN+rVV10 was typically 35 to 45% narrower than by G₀W₀ in our tests."], "structure": {"cell": {"a": 6.255, "b": 9.233, "c": 10.053, "alpha": 91.63, "beta": 95.22, "gamma": 94.59}, "sites": [["C", "2i", 0.0076, 0.1196, 0.2101], ["C", "2i", 0.0411, 0.8239, 0.2521], ["C", "2i", 0.1047, 0.0993, 0.6829], ["C", "2i", 0.1235, 0.9521, 0.7051], ["C", "2i", 0.1565, 0.0438, 0.146], ["C", "2i", 0.1709, 0.8953, 0.1661], ["C", "2i", 0.1988, 0.2786, 0.5091], ["C", "2i", 0.1965, 0.5196, 0.8922], ["C", "2i", 0.2941, 0.1201, 0.0618], ["C", "2i", 0.3905, 0.3097, 0.45], ["C", "2i", 0.3844, 0.4847, 0.8174], ["C", "2i", 0.4102, 0.411, 0.3453], ["C", "2i", 0.4542, 0.1407, 0.5864], ["H", "2i", 0.0044, 0.4106, 0.4171], ["H", "2i", -0.002, 0.2347, 0.1954], ["H", "2i", 0.0551, 0.7094, 0.2681], ["H", "2i", 0.0476, 0.5178, 0.8264], ["H", "2i", 0.1333, 0.7136, 0.4897], ["H", "2i", 0.1733, 0.4381, 0.9672], ["H", "2i", 0.2361, 0.8928, 0.6536], ["H", "2i", 0.2282, 0.6259, 0.9437], ["H", "2i", 0.2862, 0.8374, 0.1157], ["H", "2i", 0.3652, 0.3742, 0.7739], ["H", "2i", 0.4728, 0.9397, 0.3531], ["H", "2i", 0.4648, 0.5043, 0.1186], ["O", "2i", 0.2641, 0.4859, 0.307], ["O", "2i", 0.4012, 0.5852, 0.7096], ["N", "2i", 0.0104, 0.3376, 0.4904], ["N", "2i", 0.2416, 0.1693, 0.5962], ["N", "2i", 0.4045, 0.1853, 0.9944], ["N", "2i", 0.4538, 0.7778, 0.4983]], "relaxed_in": "r²SCAN+rVV10", "starting_structure": "a measured one from the Crystallography Open Database"}, "values": {"mean_charges_e": {"C": 0.45, "H": 0.15, "O": -1.2, "N": -1.31}, "charges_of_unlike_sites_e": {"C1": 0.0, "C2": 0.0, "C3": 0.36, "C4": -0.01, "C5": 0.08, "C6": -0.02, "C7": 1.01, "C8": -0.02, "C9": 0.93, "C10": 0.46, "C11": 0.44, "C12": 1.58, "C13": 1.06, "H1": 0.48, "H2": 0.1, "H3": 0.12, "H4": 0.05, "H5": 0.5, "H6": 0.03, "H7": 0.12, "H8": 0.02, "H9": 0.13, "H10": 0.04, "H11": 0.12, "H12": 0.06, "O1": -1.25, "O2": -1.14, "N1": -1.31, "N2": -1.36, "N3": -1.28, "N4": -1.27}, "mean_basin_volumes_Å3": {"C": 9.4, "H": 5.6, "O": 16.0, "N": 16.2}}, "ground_state": {"method": "r²SCAN+rVV10", "program": "our DFT code", "energy_above_hull_meV_per_atom": 224, "magnetic_order": "none"}, "notes_on_the_results": {"notes": ["The remaining notes are on the crystal's structure and ground state.", "Its volume ends 5% smaller than in the measured structure from which it began. The calculation leaves out thermal and zero-point expansion."]}, "run_times": {"this_property": ["Our DFT code, r²SCAN+rVV10 single point with Bader charges (62 atoms, 72 k-points): 49 s on 16 vCPUs (Intel Xeon)."]}}